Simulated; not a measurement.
{"formula": "SbOF3", "space_group": "P-1", "property": "point defect", "of": {"defect": "Si on Sb's site", "site": ["Sb", "2i", 0.0284, 0.0281, 0.2103]}, "method": {"name": "r²SCAN+rVV10 supercell at one k-point, searched from several starting structures in PBEsol, relaxed in VASP, given its energies by single points in our DFT code, corrected for its size, and set against HSE06's band edges", "program": "VASP 6.6.1 for the supercells' structures, with our DFT code for their energies, our DFT code for the band edges and the permittivity, and pydefect 0.10.1 for the correction", "known_error": "Twenty-four acceptors' levels were 0.26 eV from measured ones on average, and mostly too deep, and localised holes were up to 0.8 eV too deep; formation energies were 0.5 eV off for Schottky and Frenkel pairs, nearly all in halides, and a like calculation of neutral oxygen vacancies was 0.8 eV off. All those tests but the oxygen vacancies' had VASP's energies for the supercells, and not our DFT code's. The cells weren't relaxed again in our DFT code, which would usually change the energies only slightly. A capture's relaxation and emission peak are more sensitive to that."}, "notes": ["Charges from +1 to −1 were calculated, in a supercell of 60 atoms whose images lie 9.6 Å apart. There, at one mean-value k-point, away from Γ, VASP relaxed twelve defect structures with PBEsol, and then, with r²SCAN+rVV10, the best at each charge that the defect held. A relaxation stops, often at its first step in the second functional, once it is predicted to gain under 4 meV more in the first or 8 meV in the second, and that gain is counted. One that runs out of steps may have up to 50 meV left. The size correction (after Kumagai and Oba) uses a static permittivity of 2.9 to 7.2 by axis. Of two sites it is on the one that is lowest at a charge of −1, by 0.06 eV in PBEsol. Its other charges were started only there, and on another site its levels may differ.", "Each charge's spin was chosen at a k-point that splits degenerate levels, and in PBEsol unless another came close there, so a higher one may be the true one. Only the nearest neighbours are listed, so longer bonds may be left out. HSE06 often makes so wide a gap too narrow, by a few tenths of an eV or, in the widest, by over 2 eV, so levels may lie further from one edge or both than is given, and one just inside the true gap may be missed. The edges' error also passes into the formation energies of charged states, and of those with a shallow or localised carrier.", "The remaining notes are on the crystal's structure and ground state.", "The gap of a halide in r²SCAN+rVV10 is typically 25 to 35% too narrow, by our tests."], "caution": "Some of these results are doubtful; see the notes after them.", "values": {"host_band_gap_eV": 4.9, "stable_charges": [0, -1], "further_charges_may_be_stable": true, "transition_levels": [{"charges": "0/-1", "above_valence_band_eV": 2.63, "below_conduction_band_eV": 2.26, "kind": "hole localised at the defect"}], "formation_energy_with_fermi_level_at_valence_band_top_eV": {"0": 1.74, "-1": 4.37}, "formation_energy_with_fermi_level_in_mid_gap_eV": 1.74, "growth_for_these_energies": {"chemical_potentials_from_elements_at_0_K_eV": {"Si": -8.6, "Sb": -4.12}, "in_equilibrium_with": ["the phases into which the crystal would decompose, in its place", "solid SbF₅ (structure by analogy)", "solid SbO₂F from our own calculations", "solid Sb₇F₂₉ from the Materials Project", "solid SiF₄ from the Materials Project"]}, "unpaired_electrons": {"0": 1, "-1": 0}, "capture_of_a_carrier": {"charge_before": 0, "captures": "electron", "zero_phonon_line_eV": 2.26, "relaxation_energy_eV": 2.3, "mean_phonon_energy_meV": 60, "huang_rhys_factor": null, "classical_barrier_to_nonradiative_capture_eV": 0.0, "emission_peak_if_radiative_eV": null, "emission_width_at_300_K_eV": null}}, "structure": {"cell": {"a": 5.428, "b": 7.787, "c": 8.277, "alpha": 95.44, "beta": 115.02, "gamma": 100.42}, "sites": [["Sb", "2i", 0.0284, 0.0281, 0.2103], ["Sb", "2i", 0.0877, 0.3159, 0.5736], ["O", "2i", 0.0314, 0.7688, 0.6785], ["O", "2i", 0.1288, 0.8903, 0.3969], ["F", "2i", 0.0641, 0.8587, 0.0159], ["F", "2i", 0.184, 0.4475, 0.8003], ["F", "2i", 0.2336, 0.559, 0.5192], ["F", "2i", 0.3437, 0.1038, 0.9061], ["F", "2i", 0.4011, 0.1293, 0.2699], ["F", "2i", 0.4458, 0.2766, 0.6463]], "relaxed_in": "r²SCAN+rVV10", "starting_structure": "a calculated one from the Alexandria database"}, "ground_state": {"method": "r²SCAN+rVV10", "program": "our DFT code", "energy_above_hull_meV_per_atom": 33, "magnetic_order": "none"}, "notes_on_the_results": {"notes": ["Aligned by the mean electrostatic potential, HSE06's valence-band top lies 0.96 eV below r²SCAN+rVV10's, and its conduction-band bottom 0.39 eV above r²SCAN+rVV10's, whose gap is 3.55 eV with the supercell's settings. These values leave out spin–orbit coupling, which hardly changes the ground state's gap. Unless it is said below, a deep level stays put while those edges move, so its depth changes by that edge's shift.", "The formation energies and levels are from single points in our DFT code with r²SCAN+rVV10, at the same k-point, on the structures that VASP relaxed: the perfect cell's and the defect's at charges of +1, 0 and −1, and also as the trapped hole distorts it. The elements' energies are our DFT code's too, as the chemical potentials are. The structures, the spins, the orbitals that decide which states count and the relaxation that follows a capture are VASP's. So are r²SCAN's own gap and band edges above, and the energy by which the perfect crystal traps a carrier, which therefore compares only roughly with the energies here.", "At the level (0/−1) the hole is localised on and around one O (one with 1 Sb and 1 Si neighbours). Its energy is taken from the orbital that it empties, in the distorted cell with that orbital filled, since r²SCAN would spread it out, and moves with the valence-band top from r²SCAN to HSE06.", "At a charge of −1, it has 2 F at 1.57 Å and 2 O at 1.62 Å, where Sb had 4 F at 1.86 to 2.08 Å and 2 O at 1.91 Å (of which 2 F are now 2.79 to 2.82 Å away), and lies 0.5 Å off the site. At a charge of +1, with two unpaired electrons and 83% of the atoms' spin on two O, it has 4 F at 1.61 to 1.82 Å and 2 O at 1.79 to 1.83 Å, where Sb had 4 F at 1.86 to 2.08 Å and 2 O at 1.91 Å. At a charge of 0 the defect has the localised hole. 63% of its orbital is on one O, with 31% on one F nearby. The O's bond to Si, of 1.63 Å, lengthens by 0.14 Å, and its bond to Sb, of 1.90 Å, lengthens by 0.08 Å. The angle between those two bonds opens from 135° to 148°. A bond forms between one F and one Si, which close from 2.82 to 1.77 Å.", "By these energies the crystal can't form from F₂ and O₂ at 1000 K and 1 bar (−1.09 eV for F and −1.10 eV for O), so, of the growths that its competing phases allow, the one that needs the least of those gases is taken, whether or not it is the best. These energies put the crystal 33 meV per atom above its competing phases of other formulas, so it is taken as level with them, which narrows the chemical potentials' range or fixes them.", "At a charge of 0 the defect can capture an electron from the conduction-band bottom, which frees 2.26 eV. The atoms then move, by 7.7 amu^½ Å in mass-weighted distance, and give 2.30 eV to phonons, which is more than that, so it gives off no light. Of that relaxation, 0.49 eV is the correction for the cell's size, mostly for the ions' polarisation beyond it. The motion and its forces are only those within the cell. By the forces that set off that motion, the phonons' mean energy is 60 meV, and so the Huang–Rhys factor is 39. The two states' parabolas cross 0.00 eV up, which is the classical barrier to capture without light. Any error in HSE06's gap passes into these energies. Stiff modes rule the phonons' mean energy, and far softer ones the atoms' motion, so that Huang–Rhys factor can't be trusted. The electron is taken from its band's edge, though by this method it first traps itself in this crystal, by 0.56 eV, which would lower the zero-phonon line by as much. In our tests in GaN, this method's emission peaks were 0.15 to 0.9 eV too low.", "At a charge of +1 at least one starting structure didn't settle, or rearranged the whole cell, and is left out.", "At a charge of +1, but for the move of the valence-band top to HSE06's, holes are bound hardly more deeply than in the perfect crystal, if at all, and may lie on the host. So that charge isn't counted. By this method a hole also traps itself in the perfect crystal, by 1.46 eV, so no more than the rest of its depth binds it to the defect. Whether a charge more positive than 0 is stable isn't known, since that turns on an energy that this method can't give.", "These numbers aren't settled, and are only for information. With the Fermi level at the valence-band top, the formation energy came out at 1.53 eV at a charge of +1. Counted from the valence-band top, the runs put the level (+1/0) at 0.21 eV.", "With the Fermi level less than 0.52 eV below the conduction-band bottom its energy is below zero, so it would form until it had pushed the Fermi level back.", "The remaining notes are on the crystal's structure and ground state.", "The crystal's relaxation moved far from the starting structure.", "Another structure of this formula, one built by analogy with a form of IOF₃, in space group P2_12_12_1, whose strongest bonds, judged by their lengths, form a three-dimensional network, lies 27 meV per atom below the crystal."]}, "run_times": {"this_property": ["Our DFT code, r²SCAN single point (20 atoms, 40 k-points): 17 s on 4 vCPUs (AMD EPYC).", "Our DFT code, r²SCAN single point (20 atoms, 140 k-points): 16 s on 16 vCPUs (AMD EPYC).", "Our DFT code, r²SCAN single point with band energies, 2 runs (20 atoms, 40 k-points): 8 s (bands at 14 k-points) and 24 s (bands at 128 k-points) on 16 vCPUs (AMD EPYC).", "Our DFT code, HSE06 single point with band energies (20 atoms, 18 k-points, bands at 1 k-point): 51 s on 16 vCPUs (AMD EPYC).", "Our DFT code, r²SCAN single point with band energies (20 atoms, 72 k-points, bands at 4 k-points): 8 s on 16 vCPUs (AMD EPYC).", "Our DFT code, r²SCAN DFPT Γ-point phonons, permittivity and Born charges with their ground state (20 atoms, 40 k-points, further k-points of its own for the field's response): 82 s on 16 vCPUs (Intel Xeon).", "pydefect, finite-size charge corrections, 27 runs: 1 to 3 s each on 4 vCPUs (AMD EPYC), summing to 63 s.", "Our DFT code, r²SCAN+rVV10 single point, 5 runs (60 atoms, 1 k-point): from 30 s to 2.7 min (spin-polarised, charged cell) on 4 vCPUs (Intel Xeon), summing to 7.5 min.", "Our DFT code, r²SCAN+rVV10 single point with band energies, 2 runs (20 atoms, 72 k-points): 49 s (bands at 4 k-points) and 97 s (bands at 13 k-points) on 4 vCPUs (Intel Xeon).", "Its runs, timed or not, include those on the perfect crystal, and any on an element, but not those behind its hull of competing phases."]}}